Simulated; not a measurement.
{"formula": "CuAlSeS", "space_group": "I2_12_12_1", "property": "effective masses", "method": {"name": "r²SCAN without spin–orbit coupling or phonons, as the bare bands' conductivity masses, averaged over each edge's carriers at 300 K", "program": "The DFT code and BoltzTraP2 26.3.1", "known_error": "In our tests against HSE06 with spin–orbit coupling, r²SCAN's mean masses were 8% off for the electrons of 12 semiconductors and 13% off for the holes of nine, which were mostly too light."}, "notes": ["A carrier's mass is the harmonic mean over directions.", "The distance to the next band is the least at one k-point, among the states within 0.1 eV of the edge.", "The remaining notes are on the crystal's structure and ground state.", "r²SCAN puts Cu's and Ag's filled d levels too high, so such a compound's gap is typically 0.6 to 1.1 eV too narrow, and can close."], "structure": {"cell": {"a": 5.446, "b": 5.435, "c": 10.767}, "sites": [["Cu", "4c", 0, 0.25, 0.1395], ["Al", "4c", 0, 0.25, 0.6297], ["Se", "4b", 0.25, 0.4978, 0], ["S", "4a", 0.2614, 0, 0.25]], "relaxed_in": "r²SCAN", "starting_structure": "a calculated one from the Materials Project"}, "values": {"electron_mass_mₑ": 0.25, "electron_masses_by_direction_mₑ": {"along c": 0.25, "along b": 0.25, "along a": 0.25}, "electron_density_of_states_mass_mₑ": 0.24, "effective_density_of_conduction_states_at_300_K_per_cm3": 2.9e+18, "conduction_bottom_at": "Γ", "distance_to_the_next_conduction_band_eV": 0.45, "hole_mass_mₑ": 1.3, "hole_masses_by_direction_mₑ": {"along c": 1.1, "along b": 1.6, "along a": 1.6}, "hole_density_of_states_mass_mₑ": 1.4, "effective_density_of_valence_states_at_300_K_per_cm3": 4.2e+19, "valence_top_at": "Γ", "distance_to_the_next_valence_band_eV": 0.05}, "ground_state": {"method": "r²SCAN", "program": "dft", "energy_above_hull_meV_per_atom": 9, "magnetic_order": "none"}, "run_times": {"this_property": ["r²SCAN single point with band energies, 2 runs (8 atoms, 72 k-points): 29 s (bands at 65 k-points) and 30 s (bands at 86 k-points) on 4 vCPUs (Intel Xeon).", "r²SCAN single point with band energies, 4 runs (8 atoms, 72 k-points): from 8 s (bands at 259 k-points) to 11 s (bands at 320 k-points) on 16 vCPUs (AMD EPYC), summing to 37 s.", "BoltzTraP2, band interpolation and Boltzmann transport (8 atoms, 5 bands, 665 irreducible k-points): 23 s on 4 vCPUs (Intel Xeon).", "Together these used 15 vCPU-minutes."]}}